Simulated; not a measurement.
{"formula": "Bi2Cu2O2SeS", "space_group": "P4mm", "property": "refractive index and optical absorption", "method": {"name": "r²SCAN with spin–orbit coupling, by independent particles, with the shift that would give HSE06's gap without the coupling, and without excitons, local fields or phonons", "program": "dft", "known_error": "In our tests it missed 15 measured gaps of compounds of Tl, Pb or Bi by 0.4 eV on average, mostly too low, and eight refractive indices were 4% too high."}, "notes": ["Each transition is smeared by 0.1 eV, which limits how well an onset is placed.", "The remaining notes are on the crystal's structure and ground state.", "The ground state's two gaps alone don't show whether spin–orbit coupling has inverted the bands.", "r²SCAN puts Cu's and Ag's filled d levels too high, so such a compound's gap is typically 0.6 to 1.1 eV too narrow, and can close.", "With spin–orbit coupling a gap in r²SCAN is usually too narrow, unless the bands are inverted, so it needn't be nearer the real one than the gap without."], "caution": "Some of these results are doubtful; see the notes after them.", "structure": {"cell": {"a": 3.891, "c": 8.831}, "sites": [["Bi", "1a", 0, 0, 0], ["Bi", "1b", 0.5, 0.5, 0.2859], ["Cu", "2c", 0.5, 0, 0.6604], ["O", "2c", 0.5, 0, 0.1394], ["Se", "1a", 0, 0, 0.4735], ["S", "1b", 0.5, 0.5, 0.8097]], "relaxed_in": "r²SCAN", "starting_structure": "a calculated one from the Open Quantum Materials Database"}, "values": {"refractive_index_at_long_wavelengths": 3.5, "electronic_permittivity": 12.3, "refractive_index_at_589_nm": 3.82, "refractive_index_at_589_nm_by_polarisation": {"across c": 3.76, "along c": 3.94}, "birefringence_at_long_wavelengths": 0.184, "birefringence_at_589_nm": 0.18, "abbe_number": null, "onset_of_direct_absorption_at_1_per_μm_eV": 1.04, "onset_above_band_gap_eV": 0.18, "onset_of_direct_absorption_at_10_per_μm_eV": 1.65, "direct_absorption_at_589_nm_per_μm": 31, "efficiency_of_an_ideal_solar_cell_0.5_μm_thick_by_direct_absorption_percent": 24.8}, "ground_state": {"method": "r²SCAN", "program": "dft", "energy_above_hull_meV_per_atom": 0, "magnetic_order": "none"}, "notes_on_the_results": {"notes": ["Every transition is moved up by 0.60 eV, which without the coupling would make the least direct gap 1.37 eV, as in HSE06. The coupling narrows r²SCAN's least direct gap by 0.40 eV, to 0.37 eV, which the shift makes 0.96 eV. It narrows r²SCAN's band gap by 0.39 eV, and the same change turns the 1.26 eV in HSE06 into 0.87 eV.", "Some polarisation reaches 1 per μm at 1.01 eV, and at 1.16 eV all of them do, a spread of 0.15 eV. By axis, it is first reached at 1.01 eV across c and 1.16 eV along c.", "Up to 8 eV, the mean ε₂, smoothed, has peaks of 11 at 2.1 eV, 12 at 5.1 eV and 9.4 at 7.3 eV.", "Light of 589 nm lies above the direct gap, so the index there is the real part of a complex one, which we haven't tested and which can change fast with the wavelength. The mean index doesn't rise from 656 nm to 486, where it is 4.21 and 3.41, so it has no Abbe number.", "Sunlight (AM1.5G) offers 52.1 mA/cm² above the band gap of 0.87 eV, of which a film 500 nm thick on a mirror, with no reflection at its front, absorbs 46.5 by direct transitions. With only the radiative loss of a perfect absorber with that gap, a film's efficiency would be 24.8%. That is as uncertain as the absorption near the edge.", "Without the coupling, by the same functional and shift, absorption would reach 1 per μm at 1.43 eV, which is 0.17 eV above its band gap of 1.26 eV; the spread between polarisations would be 0.44 eV; at 589 nm the absorption would be 4.9 per μm and the index 3.78; a film's efficiency would be 27.6%.", "The shift exceeds the unshifted direct gap with the coupling, so the strength of the absorption near the edge is uncertain. The coupling could be strong enough here to have inverted the bands, which this crystal's symmetry wouldn't show. If it has, this isn't an ordinary insulator's spectrum."]}, "run_times": {"this_property": ["r²SCAN single point, 2 runs (8 atoms): 8 s (64 k-points) and 12 s (294 k-points) on 4 vCPUs (AMD EPYC).", "HSE06 single point with band energies (8 atoms, 147 k-points, bands at 8 k-points): 34 s on 16 vCPUs (AMD EPYC).", "r²SCAN+SOC single point with band energies (8 atoms, 100 k-points, with a search for the band edges over many further k-points): 12 s on 16 vCPUs (AMD EPYC).", "r²SCAN+SOC ground state and band symmetries (8 atoms, 256 k-points): 30 s on 16 vCPUs (AMD EPYC).", "r²SCAN+SOC single point with independent-particle optics (8 atoms, 324 k-points, 20,736-point k-mesh for the optics, 56 empty bands): 22 min on 32 vCPUs (AMD EPYC).", "r²SCAN single point with independent-particle optics (8 atoms, 324 k-points, 20,736-point k-mesh for the optics, 28 empty bands): 5.5 min on 16 vCPUs (AMD EPYC).", "r²SCAN single point with independent-particle optics (8 atoms, 256 k-points, 28 empty bands): 2.7 min on 4 vCPUs (AMD EPYC).", "Together these used 14 vCPU-hours."]}}